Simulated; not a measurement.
{"formula": "Ba3Ti2NbO9", "space_group": "P-3m1", "property": "magnetic ground state among collinear orders", "method": {"name": "r²SCAN+U (U = 1.4 eV on Ti)", "program": "dft", "known_error": "On oxides and halides with a U in our tests, it told rightly whether a magnet has a net moment or is an antiferromagnet in 158 of 184, missed measured ordered moments by 0.3 μB on average, and gave an order to 10 of 11 that really have none. Its competing phases and elements may have used one too. Put on one zero, their energies agreed within 0.13 meV per atom in nine of ten, but about one magnetic run in fifty ended in another state."}, "notes": ["The moments are spins alone, and a site's is that within a sphere whose radius is about 0.4 of its atom's shortest bond."], "caution": "Some of these results are doubtful; see the notes after them.", "values": {"magnetic_order": "antiferromagnetic", "kind_of_order_is_decided_in_this_method": false, "net_moment_μB_per_formula_unit": 0.0, "site_moments_μB": {"Ti": [0.22, -0.22]}, "list_of_orders": [{"order": "parallel spins", "energy_meV_per_magnetic_atom": -14.3}, {"order": "the ground state's order (spins opposed in none of the Ti–Ti pairs at 3.98 Å and all at 5.79 Å)", "energy_meV_per_magnetic_atom": -4.0}, {"order": "no moments", "energy_meV_per_magnetic_atom": 0}]}, "structure": {"cell": {"a": 5.707, "c": 6.994}, "sites": [["Ba", "1a", 0, 0, 0], ["Ba", "2d", "1/3", "2/3", 0.3311], ["Ti", "2d", "1/3", "2/3", 0.8412], ["Nb", "1b", 0, 0, 0.5], ["O", "3e", 0.5, 0, 0], ["O", "6i", 0.1666, 0.8334, 0.6668]], "relaxed_in": "r²SCAN+U (U = 1.4 eV on Ti)", "starting_structure": "a calculated one from the Alexandria database"}, "ground_state": {"method": "r²SCAN+U", "program": "dft", "energy_above_hull_meV_per_atom": 0}, "notes_on_the_results": {"notes": ["By their coarse meshes of k-points, the list's energies can be several meV off.", "The magnetic order is undecided, since the lowest states are too close to rank with confidence. One of them has a net moment of 1.0 μB per formula unit, and the values are for another. Spins are parallel out to 5.71 Å, and opposed in all of the Ti–Ti pairs at 5.80 Å and in none at 6.95 Å. The spins form (001) layers 2.2 to 4.8 Å apart, two up and two down. The pairs that O bridges at over 140° are Ti–O–Ti at 3.97 Å (180°), all parallel.", "This is the lowest state found from nine collinear starts. The list's distances and energies, per Ti, are from rougher runs with fewer k-points, on the structure relaxed from parallel spins. With the two compared states relaxed and with the full k-points, this state lies 3.8 meV per Ti below parallel spins.", "The Ti ions lie on a symmetry axis and, by a rough count from the net moment, may have their d level partly filled, and no run started from a Jahn–Teller distortion that alternates from ion to ion. So r²SCAN+U could have missed a gap that needs such a distortion, or an order of the orbitals or charges.", "The electrons with a U may settle in several states, and this is the lowest that a search found in this cell.", "The ground state's Fermi level lies about 0.4 eV above a gap of about 2.6 eV, with 2 electrons between them for every 30 atoms.", "The crystal comes out as a metal with its U, which suits insulators: a U favours moments, and an order of charges or orbitals that would open a gap can be missed."]}}